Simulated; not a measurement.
{"formula": "Ba2MgO3", "space_group": "C2/c", "property": "refractive index and optical absorption", "method": {"name": "r²SCAN by independent particles, moved to HSE06's gap, without excitons, local fields, phonons or spin–orbit coupling", "program": "dft", "known_error": "In our tests on 54 crystals with direct gaps over 1.2 eV, it missed the refractive index measured below the gap by 3% on average, while Abbe numbers were about a quarter too high, and absorption near the edge was often only half the measured."}, "notes": ["The onsets rest on HSE06's gap, which is too narrow in such oxides, and leave out excitons, which lower a real edge and so take back some of that error: little of it in MgO, and more than all of it in cubic Li₂O.", "Coordinates of k are in the reciprocal axes of the conventional cell.", "The remaining notes are on the crystal's structure and ground state.", "The gap in r²SCAN is typically 20 to 30% too narrow, by our tests."], "structure": {"cell": {"a": 5.905, "b": 11.414, "c": 12.616, "beta": 92.99}, "sites": [["Ba", "8f", 0.2357, 0.2054, 0.3496], ["Ba", "8f", 0.2417, 0.1065, 0.9247], ["Mg", "8f", 0.2342, 0.4992, 0.8342], ["O", "4e", 0, 0.002, 0.25], ["O", "4e", 0, 0.4129, 0.25], ["O", "8f", 0.1758, 0.3319, 0.8677], ["O", "8f", 0.2214, 0.0974, 0.5368]], "relaxed_in": "r²SCAN", "starting_structure": "a calculated one from the Materials Project"}, "values": {"refractive_index_at_long_wavelengths": 1.88, "electronic_permittivity": 3.53, "refractive_index_at_589_nm": 1.91, "refractive_index_at_589_nm_by_polarisation": {"along a": 1.91, "along c": 1.92, "along b": 1.92}, "birefringence_at_long_wavelengths": 0.014, "birefringence_at_589_nm": 0.015, "abbe_number": 36, "onset_of_direct_absorption_at_1_per_μm_eV": 5.28, "onset_above_band_gap_eV": 0.19, "onset_of_direct_absorption_at_10_per_μm_eV": 5.6, "direct_absorption_at_589_nm_per_μm": 0, "efficiency_of_an_ideal_solar_cell_0.5_μm_thick_by_direct_absorption_percent": 0.0}, "ground_state": {"method": "r²SCAN", "program": "dft", "energy_above_hull_meV_per_atom": 31, "magnetic_order": "none"}, "notes_on_the_results": {"notes": ["Every transition is moved up by 0.97 eV, which makes the least direct gap 5.09 eV, as in HSE06. That is also its band gap.", "The transition across r²SCAN's least direct gap, at a point near k = (0, 0.86, 0), is weak: its Kane energy 2|p|²/m is 0.06 eV, as a mean over polarisations. The first transition at that point whose mean Kane energy is 1 eV or more lies 1.70 eV higher.", "The polarisations' onsets lie close together: their spread, from where one reaches 1 per μm to where all do, is 0.07 eV.", "Up to 12 eV, the mean ε₂, smoothed, has a peak of 5.0 at 8.1 eV."]}, "run_times": {"this_property": ["HSE06 single point with band energies (24 atoms, 20 k-points, bands at 3 k-points): 1.8 min on 16 vCPUs (AMD EPYC).", "r²SCAN single point with independent-particle optics, 2 runs (24 atoms, 48 k-points): 51 s (1 k-point for the optics, 86 empty bands) and 11 min (125 empty bands) on 4 vCPUs.", "Together these used 77 vCPU-minutes."]}}